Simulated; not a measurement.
{"formula": "SrCaYBiO6", "space_group": "P-1", "property": "surface energy and band edges", "of": {"face": "(0 1 0)", "terminations": ["O, with O at 0.59 Å, O at 0.69 Å and SrO at 1.52 Å beneath it as cut", "O, with Ca at 0.93 Å beneath it as cut"]}, "method": {"name": "r²SCAN on a slab", "program": "dft"}, "notes": ["The cut isn't flat, but goes round some atoms.", "The slab's two sides differ, so its energy and stress are their means, and any pair of numbers is in the order of the terminations.", "The slab is bare and stoichiometric. A learned potential (PET-OMat) chose its cut.", "The values leave out spin–orbit coupling.", "The remaining notes are on the crystal's structure and ground state.", "The gap in r²SCAN is typically 20 to 30% too narrow, by our tests."], "caution": "Some of these results are doubtful; see the notes after them.", "values": {"mean_surface_energy_J_per_m2": null, "ionisation_energy_eV": null, "electron_affinity_eV": null}, "structure": {"cell": {"a": 5.788, "b": 5.964, "c": 8.309, "alpha": 90.01, "beta": 89.86, "gamma": 89.89}, "sites": [["Sr", "2i", 0.0106, 0.5501, 0.2491], ["Ca", "2i", 0.4864, 0.0485, 0.2502], ["Y", "1a", 0, 0, 0], ["Y", "1h", 0.5, 0.5, 0.5], ["Bi", "1b", 0, 0, 0.5], ["Bi", "1e", 0.5, 0.5, 0], ["O", "2i", 0.1164, 0.0294, 0.7406], ["O", "2i", 0.1903, 0.2895, 0.4474], ["O", "2i", 0.2052, 0.3071, 0.045], ["O", "2i", 0.294, 0.8091, 0.4384], ["O", "2i", 0.3154, 0.7948, 0.063], ["O", "2i", 0.4062, 0.5585, 0.7589]], "relaxed_in": "r²SCAN", "starting_structure": "a calculated one from the Materials Project", "slab": {"atoms": 60, "thickness_A": 17.9, "surface_cell": {"a": 5.79, "b": 8.31, "gamma": 90.1}}}, "ground_state": {"method": "r²SCAN", "program": "dft", "energy_above_hull_meV_per_atom": 3, "magnetic_order": "none"}, "notes_on_the_results": {"notes": ["As cut, the slab has an electric field inside, from a polar cut or from charge that passes between its sides, and it wasn't relaxed. Another termination of this face needn't have one. Such a field tilts a slab's levels, and makes its energy depend on its thickness. So its figures are unreliable, and none is given as a value.", "The cut breaks 8.3 Ca–O (2.39 to 2.82 Å), 6.2 Bi–O (2.10 to 2.12 Å), 4.2 Sr–O (2.61 to 2.76 Å) and 2.1 Y–O (2.22 Å) bonds per nm², besides 2.1 Ca–O (3.01 Å) contacts, for the two new faces together.", "The remaining notes are on the crystal's structure and ground state.", "Learned potentials relaxed some other structures of this formula and put them higher, and DFT didn't calculate them, so one may still be lower."], "on_the_method": {"known_error": "None applies, since it gives no value."}}, "run_times": {"this_property": ["The learned potential PET-OMat, first guess at the structure, which DFT may not use (20 atoms): 9 s on 4 vCPUs (Intel Xeon).", "The learned potential PET-OMat, screening and relaxations of candidate slabs, 3 runs (at most 128 atoms): from 2.5 min (1 face) to 11 min (15 faces) on 16 vCPUs, summing to 17 min.", "r²SCAN single point, 21 runs: from 5 s (20 atoms, 60 k-points) to 6.2 min (120 atoms, 35 k-points, cell with vacuum) on 16 vCPUs (AMD EPYC), summing to 23 min.", "r²SCAN single point, 2 runs: 18 s (20 atoms, 48 k-points) and 88 s (40 atoms, 16 k-points, cell with vacuum) on 4 vCPUs (Intel Xeon 6975P-C).", "r²SCAN relaxation in a fixed cell (40 atoms, 9 k-points, cell with vacuum, 7 steps): 40 s on 16 vCPUs (AMD EPYC).", "r²SCAN relaxation in a fixed cell, 5 runs (cell with vacuum): from 25 s (40 atoms, 6 k-points, 5 steps) to 42 s (60 atoms, 6 k-points, 8 steps) on 16 vCPUs (AMD EPYC), summing to 2.6 min.", "r²SCAN single point with band energies, 3 runs (60 atoms, cell with vacuum): from 76 s to 92 s (both of those: 12 k-points, bands at 29 k-points) on 16 vCPUs (AMD EPYC), summing to 4.3 min.", "r²SCAN single point with band energies, 2 runs (20 atoms, bands at 1 k-point): 15 s (32 k-points) and 16 s (24 k-points) on 4 vCPUs (AMD EPYC).", "HSE06 single point (20 atoms, 32 k-points): 15 s on 16 vCPUs (AMD EPYC).", "HSE06 single point, 3 runs (40 atoms, cell with vacuum): from 46 s (6 k-points) to 75 s (9 k-points) on 16 vCPUs (AMD EPYC), summing to 2.9 min.", "Together these used 14 vCPU-hours.", "These runs were for 5 cuts of its faces together."]}}